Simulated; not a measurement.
{"formula": "KCu2PdBr8", "space_group": "P-1", "property": "magnetic ground state among collinear orders", "method": {"name": "r²SCAN+rVV10", "program": "dft", "known_error": "On oxides and halides that come out as metals without a U in our tests, it told rightly whether a magnet has a net moment or is an antiferromagnet in 25 of 44, and gave moments to 32 of 38 that have no magnetic order. Its competing phases and elements may have used any of our builds. Put on one zero, their energies agreed within 0.13 meV per atom in nine of ten, but about one magnetic run in fifty ended in another state."}, "notes": ["The moments are spins alone, and a site's is that within a sphere whose radius is about 0.4 of its atom's shortest bond.", "A label such as Br1 counts that element's sites, in the structure's order.", "r²SCAN binds monovalent Cu in halides too weakly against divalent Cu and the metal, by 0.3 to 0.5 eV for each Cu atom in our tests against measurement. So it makes the real CuCl, CuBr and CuI unstable, and halides with less Cu too stable.", "Without a U, r²SCAN+rVV10 can turn an insulating oxide or halide with moments into a metal.", "r²SCAN+rVV10 can give a metal moments that are too large, or that the real one lacks, and can choose the wrong order."], "caution": "Some of these results are doubtful; see the notes after them.", "values": {"magnetic_order": "antiferromagnetic", "kind_of_order_is_decided_in_this_method": true, "net_moment_μB_per_formula_unit": 0.0, "site_moments_μB": {"Cu": [0.25, -0.25], "Br1": [0.05, -0.05], "Br2": [0.05, -0.05], "Br4": [0.03, -0.03]}, "list_of_orders": [{"order": "the ground state's order (spins opposed in all of the Cu–Cu pairs at 3.54 Å, all at 5.78 Å, none at 6.10 Å and none at 6.75 Å)", "energy_meV_per_magnetic_atom": -11.4}, {"order": "spins opposed in all of the Cu–Cu pairs at 3.54 Å, none at 5.78 Å, all at 6.10 Å and all at 6.75 Å", "energy_meV_per_magnetic_atom": -10.0}, {"order": "spins opposed in all of the Cu–Cu pairs at 3.54 Å, none at 5.78 Å, none at 6.10 Å and all at 6.75 Å", "energy_meV_per_magnetic_atom": -7.4}, {"order": "spins opposed in all of the Cu–Cu pairs at 3.54 Å, all at 5.78 Å, all at 6.10 Å and none at 6.75 Å", "energy_meV_per_magnetic_atom": -5.4}, {"order": "parallel spins (0.1 μB on Cu)", "energy_meV_per_magnetic_atom": 0}]}, "structure": {"cell": {"a": 5.775, "b": 6.097, "c": 10.388, "alpha": 73.12, "beta": 86.01, "gamma": 86.65}, "sites": [["K", "1a", 0, 0, 0], ["Cu", "2i", 0.4853, 0.4186, 0.678], ["Pd", "1b", 0, 0, 0.5], ["Br", "2i", 0.1925, 0.7202, 0.6972], ["Br", "2i", 0.236, 0.9099, 0.306], ["Br", "2i", 0.2749, 0.3139, 0.5014], ["Br", "2i", 0.4693, 0.301, 0.9134]], "relaxed_in": "r²SCAN+rVV10", "starting_structure": "a calculated one from the Alexandria database"}, "ground_state": {"method": "r²SCAN+rVV10", "program": "dft", "energy_above_hull_meV_per_atom": 93}, "notes_on_the_results": {"notes": ["By their coarse meshes of k-points, the list's energies can be several meV off.", "Spins are opposed in all of the Cu–Cu pairs at 3.54 Å. The spins form (102) layers 1.2 to 2.6 Å apart, two up and two down.", "This is the lowest state found from 11 collinear starts. The list's distances and energies, per Cu, are from rougher runs with fewer k-points, on the structure relaxed from parallel spins. With the full k-points, and relaxed only where that promised a gain, this state lies 13.2 meV per Cu below parallel spins. Relaxing this order promised next to no gain, so its structure is the one to which the parallel start relaxed. The list leaves out further states, from −3.0 up."]}}